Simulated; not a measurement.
{"title": "Selective deposition: binding and first reactions of Hf(MeCp)₂Me(OMe) [methoxo(methyl)bis(methylcyclopentadienyl)hafnium] on amorphous Si₃N₄ with 4.3 NH₂ and 4.3 NH per nm²", "notation": "A star marks what is bound to the surface. MeCp is methylcyclopentadienyl, Me is methyl and OMe is methoxo.", "series": [{"series": "Selective deposition: Hf(MeCp)₂Me(OMe) [methoxo(methyl)bis(methylcyclopentadienyl)hafnium] on each surface", "what_changes": "the surface"}, {"series": "Selective deposition: each precursor on amorphous Si₃N₄ with 4.3 NH₂ and 4.3 NH per nm²", "what_changes": "the precursor"}], "method": {"slab": "The slab was cut from a glass that learned NEP potentials quenched from the melt, and that r²SCAN+rVV10 relaxed to zero stress. Its lower part is held, and the cut bonds there are capped with H. The learned PET-MAD-S 1.6 annealed both the glass and the slab's top, and r²SCAN+rVV10 then chose among several forms. For this record DFT relaxed all but the 39 held atoms of the slab's 105 (Si₃₁N₄₆H₂₈), in a periodic cell of 10.73 by 10.87 Å at 87° (1.16 nm²) that is 32.5 Å high.", "dft": "Plane-wave PAW DFT, with a cutoff of 540 eV (around which the plane waves fade out), the Γ point alone, Gaussian smearing of 0.01 eV and a dipole correction. Each gas is one molecule in a box, at the same cutoff. Structures were converged on r²SCAN+rVV10's own forces, to 0.03 eV/Å unless a doubt says otherwise, by our optimiser, in which a learned potential only chooses the next point. Each energy is then a single point with a search for lower electronic states, magnetic ones included. The values in HSE06-D3(BJ), optB88-vdW, rev-vdW-DF2 and ωB97M-V are such single points on r²SCAN+rVV10's structures, and not those methods' own minima or saddles.", "search_for_poses": "Poses of the whole molecule were proposed by the learned potential PET-MAD-S 1.6.0 and another learned potential, from 240 starts and by brief heating. DFT relaxed 7 of the lowest. The bound state is the lowest that stayed whole, of those and of the reactions' own starts, and a lower one may exist.", "search_for_reactions": "The sorts of reaction were chosen by rule, from the molecule's groups and the face's sites. Each was searched with the potential PET-MAD (PET-MAD-S 1.6, learned from r²SCAN without spin), with D3(BJ) added, from many docked starts at a few sites of each kind and from the lowest poses, by climbing from half-made bonds and by driving them. A second search with a learned potential proposed further paths. DFT followed the likeliest paths of the likeliest sorts, going by their tops and by how firmly their products are held. A product is its own path's, and a lower one may lie at another site. A saddle has a negative curvature in DFT, and was followed down on both sides. No barrier was searched for between the gas, the bound state and a path's own start. A lower path, or another reaction altogether, may exist.", "warnings": "The optimiser's points go through the program's interface for dynamics, which can warn of a trajectory's energy whenever the search jumps to an unrelated structure. A real change of electronic state at a given structure shows against its single point, and is then listed as a doubt.", "states": "All of these are r²SCAN+rVV10's, unless a key names another method. An atom's number is its place in the cell, and a bonded neighbour is any atom within about 1.3 times the sum of the covalent radii, which at a saddle can be a mere contact. Energies count from the surface before the step, with any arriving gas far away. An imaginary wavenumber is from DFT's curvature along a direction that the optimiser's model gave, so its size is a lower limit. A slab's gap and edges are those of the whole thin slab at its k-points, surface states and underside included, so they aren't the material's own. Where a molecule has no bound empty level, its LUMO is a state of its box. The dipole is the whole cell's, and is positive where its positive end is on top. Lists of vibrations hold the other atoms still, and so can give a smaller imaginary one. Positions are those of the molecule and the atoms that hold it, with the vacuum along +z."}, "known_errors": ["This method's transition states missed our check against measurements: r²SCAN+rVV10 put 18 of 19, mostly of small molecules on silicon and metals, lower against the gas than experiments do, and was off by 0.38 eV on average (76% of their mean size, or 3.7 decades in a rate at 250 °C), and rev-vdW-DF2 by 0.30 eV (59%). A second check judged r²SCAN+rVV10's mean errors by pass marks that we fixed beforehand. Its measurements are mostly of small molecules, and its desorptions mostly of weakly bound ones, near 200 K. The 55 free-energy barriers to desorption from metals were 22% off, mostly too high, which passes, but is no better than guessing one value for all (rev-vdW-DF2 was 30% off, mostly too low, and misses). Without Au and Ag r²SCAN+rVV10's error is 32%, which would miss. The 31 on bare oxides and graphite were 18% off, which passes (rev-vdW-DF2 was 29% off, and misses). The 20 prefactors of desorption were 1.5 decades off, mostly too high, which only just passes, but is no better than guessing one value for all. The 16 free-energy barriers to a first reaction on metals were 26% off, mostly too low, which misses (rev-vdW-DF2 was 26% off, mostly too low, and misses). The 14 free-energy barriers to a layer's decomposition on metals were 51% off, mostly too high, which misses, and is no better than guessing one value for all (rev-vdW-DF2 was 50% off, and misses). The worst was four times too high, in a perfect layer that left its fragments no free site, and 3 more layers gave no value. The 10 chances that a precursor reacts at a collision were 4.2 decades off, too high in 8, which misses, and is no better than guessing one value for all (rev-vdW-DF2 was 4.0 decades off, too high in 8, and misses). About half of those references are our estimates from the dose that saturates a face, whereas the calculation is for its best site. The 12 chances that H₂ or CH₄ reacts at a collision with a metal were 1.6 decades off, too high in 12, which passes (rev-vdW-DF2 was 1.0 decades off, too high in 10, and passes). The 43 full layers' densities were 27% off, which misses. On metals the outcome was right for 42 of 43 molecules that react on heating, and 18 of 27 that leave whole, which misses. Another 5 of its slowest cases hadn't ended. No rate was checked for a precursor of Mo, Ru or Hf, on a native oxide, or for any precursor on a layer.", "In r²SCAN+rVV10, 39 bound states moved by 0.02 eV on average (1% of the binding), and by 0.2 eV at most. The tops of 34 fastest reactions moved by 0.11 eV (11% of the barrier): four were lower by 0.1 to 0.5 eV, and three were higher, the worst by 0.8 and 1.2 eV. Once a slower reaction's top fell by 0.5 eV, which made it the fastest. Both searches share their potentials and their rules for sites, so they can miss the same path.", "Outside the rates, energies are electronic ones, extrapolated to no smearing, with no zero-point, thermal or entropy terms and no spin–orbit coupling. They hold for this slab and coverage, and the slab's size wasn't varied for this case.", "The face is one ideal slab, without steps, defects or impurities other than any that its description names, and it carries one such molecule in each cell.", "These are calculated steps on ideal slabs, and no forecast of whether or where a film grows, even where the methods agree. A rule that we built on such steps called 22 of 50 published cases of selective deposition rightly (44%), where always saying “no selectivity” gets 25.", "The Si₃N₄ slab isn't in its lowest form. The values here count from the slab as it was prepared, unless they say otherwise."], "doubts": ["This is one patch of 1.2 nm² of one glass, whose sites differ from each other and from other patches'. Its top has tetrahedra that share an edge, which may be unusually reactive."], "binding": {"value": {"quantity": "adsorption energy, which is negative where it binds. With its sign turned it's the barrier to desorption, if none lies in the way of adsorption", "eV": {"r²SCAN+rVV10": -1.04, "HSE06-D3(BJ)": -1.2, "optB88-vdW": -1.24, "rev-vdW-DF2": -0.92, "ωB97M-V": -1.17}, "agreement": "The slab's 5 methods with dispersion agree on the sign, and span 0.32 eV, or 31% of r²SCAN+rVV10's value."}, "relaxed_poses_above_the_lowest_in_r²SCAN+rVV10_eV": "0.00, 0.04, 0.05, 0.06, 0.08, 0.09, 0.09. These are the relaxations' own energies, before any search for a lower magnetic state.", "held_by": "1 hydrogen bond between its O and the face's H", "shortest_distances_Å": {"its O to the face's H": 2.02}, "states": {"the surface alone": {"bonded_neighbours_Å": {"H90": "N72 1.01", "H99": "N97 1.01"}, "bader_charges_e": {"H90": 0.37, "H99": 0.38}, "gap_eV": {"r²SCAN+rVV10": 3.77, "HSE06-D3(BJ)": 4.4}, "band_edges_from_the_vacuum_eV": {"r²SCAN+rVV10": {"highest_filled": -4.53, "lowest_empty": -0.76}, "HSE06-D3(BJ)": {"highest_filled": -5.15, "lowest_empty": -0.75}}, "dipole_e_Å": 0.48}, "the free molecule": {"bonded_neighbours_Å": {"Hf106": "O138 1.93, 11 C at 2.26 to 2.56", "H134": "C133 1.10", "O138": "C137 1.39, Hf106 1.93"}, "bader_charges_e": {"Hf106": 2.27, "H134": -0.04, "O138": -1.24}, "homo_lumo_gap_eV": {"r²SCAN+rVV10": 4.4, "HSE06-D3(BJ)": 5.19}}, "the bound molecule": {"bonded_neighbours_Å": {"H90": "N72 1.01", "H99": "N97 1.01", "Hf106": "O138 1.95, 11 C at 2.26 to 2.59", "H134": "C133 1.09", "O138": "C137 1.39, Hf106 1.95"}, "bader_charges_e": {"H90": 0.42, "H99": 0.37, "Hf106": 2.27, "H134": -0.04, "O138": -1.24, "sum over the atoms from the gas": 0.0}, "gap_eV": {"r²SCAN+rVV10": 3.23, "HSE06-D3(BJ)": 4.19}, "dipole_e_Å": 0.66}}, "vibrations": {"method": "r²SCAN+rVV10, harmonic, with imaginary wavenumbers written as negative", "moving_atoms": "C14H21HfO", "zero_point_energy_less_the_reactants_eV": 0.05, "wavenumbers_per_cm": [3369, 3232, 3227, 3215, 3212, 3204, 3201, 3198, 3182, 3106, 3102, 3079, 3071, 3066, 3054, 3011, 3010, 3009, 3005, 2974, 2947, 1524, 1523, 1496, 1494, 1490, 1482, 1478, 1478, 1467, 1439, 1435, 1431, 1429, 1425, 1421, 1405, 1404, 1380, 1377, 1265, 1262, 1258, 1252, 1188, 1175, 1169, 1143, 1095, 1091, 1071, 1069, 1054, 1049, 1046, 1045, 1045, 1002, 999, 953, 951, 919, 901, 875, 872, 867, 845, 819, 816, 801, 790, 671, 656, 649, 643, 635, 628, 627, 625, 586, 476, 458, 356, 345, 341, 337, 298, 289, 286, 271, 261, 236, 235, 221, 202, 183, 180, 169, 161, 147, 137, 126, 111, 81, 68, 55, 48, 40, 36, 23, 14]}, "positions_Å": "N72 0.87 8.79 13.86; H90 0.99 8.13 14.62; N97 1.25 4.82 13.99; H99 2.12 4.82 14.52; Hf106 2.67 6.87 17.20; C107 2.60 8.78 18.79; C108 2.11 9.33 17.58; C109 0.73 9.86 17.35; C110 3.16 9.31 16.65; C111 4.32 8.79 17.28; C112 3.98 8.47 18.61; H113 2.04 8.66 19.70; H114 0.45 9.77 16.30; H115 0.68 10.92 17.61; H116 -0.01 9.33 17.96; H117 3.10 9.64 15.62; H118 5.28 8.65 16.81; H119 4.64 8.05 19.35; C120 1.83 4.50 17.64; C121 3.23 4.36 17.54; C122 3.97 3.47 16.60; C123 3.80 5.11 18.61; C124 2.75 5.66 19.38; C125 1.53 5.30 18.77; H126 1.12 4.09 16.94; H127 4.95 3.88 16.35; H128 3.42 3.31 15.67; H129 4.13 2.49 17.06; H130 4.86 5.20 18.81; H131 2.87 6.27 20.26; H132 0.54 5.60 19.09; C133 4.08 6.43 15.48; H134 3.89 5.52 14.90; H135 4.08 7.27 14.78; H136 5.09 6.34 15.89; C137 -0.40 6.62 16.22; O138 0.95 6.99 16.28; H139 -0.55 5.57 16.52; H140 -0.78 6.72 15.19; H141 -1.00 7.26 16.87"}, "reactions": [{"sort": "exchange of its OMe with the face's N–H", "equation": "N–H* + Hf(MeCp)₂Me(OMe) → N–Hf(MeCp)₂Me* + MeOH", "reacting_bonds": {"where_the_path's_search_began": "at an NH₂ bonded to one Si, with that group's own hydrogen, from a start that also touches an NH bonded to two Si", "bonds_to_form": ["H102–O138", "Hf106–N100"], "bonds_to_break": ["N100–H102"], "pairs_that_the_search_drew_together": ["Hf106–N65"], "bonds_free_to_break_or_stay": ["Hf106–O138"]}, "outcome": "One saddle was found on the path.", "values": [{"quantity": "barrier, from the bound molecule to the highest saddle", "eV": {"r²SCAN+rVV10": 0.96, "HSE06-D3(BJ)": 0.95, "optB88-vdW": 1.0, "rev-vdW-DF2": 0.99, "ωB97M-V": 0.99}, "agreement": "The slab's 5 methods with dispersion span 0.05 eV, or 5% of r²SCAN+rVV10's value."}, {"quantity": "energy of the highest saddle, from the reactants apart", "eV": {"r²SCAN+rVV10": -0.08, "HSE06-D3(BJ)": -0.25, "optB88-vdW": -0.23, "rev-vdW-DF2": 0.08, "ωB97M-V": -0.18}, "agreement": "The slab's 5 methods with dispersion disagree on the sign, and span 0.33 eV, about a value near zero."}, {"quantity": "reaction energy with all the products on the surface, from the reactants apart", "eV": {"r²SCAN+rVV10": -0.44, "HSE06-D3(BJ)": -0.71, "optB88-vdW": -0.61, "rev-vdW-DF2": -0.27, "ωB97M-V": -0.63}, "agreement": "The slab's 5 methods with dispersion agree on the sign, and span 0.44 eV, or 100% of r²SCAN+rVV10's value."}, {"quantity": "reaction energy with the by-product in the gas, from the reactants apart", "eV": {"r²SCAN+rVV10": -0.12, "HSE06-D3(BJ)": -0.44, "optB88-vdW": -0.28, "rev-vdW-DF2": -0.03, "ωB97M-V": -0.35}, "agreement": "The slab's 5 methods with dispersion agree on the sign, and span 0.41 eV, or 342% of r²SCAN+rVV10's value."}, {"quantity": "desorption energy of the by-product, which includes the surface's relaxation afterwards, with no barrier searched for", "eV": {"r²SCAN+rVV10": 0.32, "HSE06-D3(BJ)": 0.27, "optB88-vdW": 0.33, "rev-vdW-DF2": 0.24, "ωB97M-V": 0.28}, "agreement": "The slab's 5 methods with dispersion agree on the sign, and span 0.09 eV, or 28% of r²SCAN+rVV10's value."}], "states": [{"state": "the path's start", "is": "a minimum", "energy_eV": -0.45, "lengths_Å": {"H102–O138": 1.79, "Hf106–N100": 2.52, "N100–H102": 1.03, "Hf106–N65": 4.56, "Hf106–O138": 2.11}, "bonded_neighbours_Å": {"N65": "H89 1.02, Si64 1.68, Si47 1.72", "N100": "H101 1.02, H102 1.03, Si64 1.75, Hf106 2.52", "H102": "N100 1.03", "Hf106": "O138 2.11, 11 C at 2.34 to 2.61, N100 2.52", "O138": "C137 1.39, Hf106 2.11"}, "bader_charges_e": {"N65": -2.06, "N100": -1.63, "H102": 0.45, "Hf106": 2.28, "O138": -1.26, "sum over the atoms from the gas": -0.05}, "gap_eV": {"r²SCAN+rVV10": 3.95, "HSE06-D3(BJ)": 4.66}, "dipole_e_Å": 0.15}, {"state": "the saddle", "is": "a saddle", "energy_eV": -0.08, "lengths_Å": {"H102–O138": 1.12, "Hf106–N100": 2.31, "N100–H102": 1.39, "Hf106–N65": 4.39, "Hf106–O138": 2.35}, "angles_deg": {"N100–H102–O138": 143, "Hf106–O138–H102": 79, "H102–N100–Hf106": 76, "O138–Hf106–N100": 61}, "imaginary_wavenumber_per_cm": 394, "bonded_neighbours_Å": {"N65": "H89 1.02, Si64 1.69, Si47 1.72", "N100": "H101 1.02, Si64 1.72, Hf106 2.31", "H102": "O138 1.12", "Hf106": "11 C at 2.31 to 2.61, N100 2.31, O138 2.35", "O138": "H102 1.12, C137 1.41, Hf106 2.35"}, "bader_charges_e": {"N65": -2.05, "N100": -1.79, "H102": 0.59, "Hf106": 2.26, "O138": -1.24}, "gap_eV": {"r²SCAN+rVV10": 3.71, "HSE06-D3(BJ)": 4.65}, "dipole_e_Å": 0.38}, {"state": "the path's end", "is": "a minimum", "energy_eV": -0.44, "lengths_Å": {"H102–O138": 0.98, "Hf106–N100": 2.14, "N100–H102": 1.9, "Hf106–N65": 4.39, "Hf106–O138": 4.16}, "bonded_neighbours_Å": {"N65": "H89 1.02, Si64 1.69, Si47 1.72", "N100": "H101 1.02, Si64 1.74, Hf106 2.14", "H102": "O138 0.98", "Hf106": "N100 2.14, 11 C at 2.28 to 2.63", "O138": "H102 0.98, C137 1.42"}, "bader_charges_e": {"N65": -2.06, "N100": -1.81, "H102": 0.6, "Hf106": 2.22, "O138": -1.19}, "gap_eV": {"r²SCAN+rVV10": 3.26, "HSE06-D3(BJ)": 4.25}, "dipole_e_Å": 0.5}, {"state": "the surface after the step", "is": "a minimum", "lengths_Å": {"Hf106–N100": 2.09, "Hf106–N65": 4.43}, "bonded_neighbours_Å": {"N65": "H89 1.01, Si64 1.70, Si47 1.71", "N100": "H101 1.02, Si64 1.73, Hf106 2.09", "Hf106": "N100 2.09, 11 C at 2.28 to 2.56"}, "bader_charges_e": {"N65": -2.04, "N100": -1.75, "Hf106": 2.22}, "gap_eV": {"r²SCAN+rVV10": 3.36, "HSE06-D3(BJ)": 4.34}, "band_edges_from_the_vacuum_eV": {"r²SCAN+rVV10": {"highest_filled": -4.41, "lowest_empty": -1.05}, "HSE06-D3(BJ)": {"highest_filled": -5.02, "lowest_empty": -0.68}}, "dipole_e_Å": 0.56}, {"state": "the leaving gas", "is": "a molecule of CH₄O", "lengths_Å": {"H102–O138": 0.96}, "bonded_neighbours_Å": {"H102": "O138 0.96", "O138": "H102 0.96, C137 1.42"}, "bader_charges_e": {"H102": 0.56, "O138": -1.11}, "homo_lumo_gap_eV": {"r²SCAN+rVV10": 6.44, "HSE06-D3(BJ)": 7.09}}], "vibrations_at_its_top": {"method": "r²SCAN+rVV10, harmonic, with imaginary wavenumbers written as negative", "moving_atoms": "C14H22HfNO", "zero_point_energy_less_the_reactants_eV": 0.03, "wavenumbers_per_cm": [3395, 3246, 3243, 3229, 3220, 3213, 3205, 3203, 3201, 3153, 3098, 3095, 3085, 3083, 3078, 3053, 3053, 3017, 3010, 2988, 2979, 1856, 1530, 1524, 1515, 1502, 1491, 1490, 1486, 1474, 1471, 1466, 1454, 1440, 1437, 1430, 1423, 1406, 1391, 1382, 1378, 1331, 1265, 1263, 1261, 1256, 1171, 1165, 1162, 1102, 1100, 1099, 1076, 1071, 1068, 1057, 1055, 1051, 1041, 1007, 987, 958, 951, 922, 917, 872, 871, 863, 860, 831, 824, 819, 805, 801, 768, 683, 649, 646, 640, 631, 629, 621, 616, 578, 452, 422, 379, 371, 349, 340, 332, 312, 298, 292, 282, 274, 267, 262, 248, 230, 227, 211, 186, 184, 172, 151, 145, 131, 117, 80, 77, 76, 55, 46, 34, 30, -377]}, "positions_Å": {"the saddle": "Si47 10.04 5.76 11.46; Si64 7.89 7.51 12.63; N65 8.73 6.05 12.53; H89 8.51 5.28 13.17; N100 7.00 7.54 14.10; H101 6.24 8.22 14.04; H102 6.39 6.39 14.59; Hf106 7.36 7.65 16.38; C107 5.30 7.56 17.82; C108 4.84 8.26 16.67; C109 3.73 7.90 15.73; C110 5.55 9.47 16.62; C111 6.41 9.55 17.74; C112 6.23 8.38 18.50; H113 4.94 6.60 18.17; H114 4.07 7.37 14.83; H115 3.25 8.82 15.39; H116 2.98 7.28 16.21; H117 5.44 10.21 15.84; H118 7.08 10.36 17.97; H119 6.73 8.14 19.42; C120 8.50 6.33 18.23; C121 8.59 5.48 17.12; C122 8.05 4.09 17.05; C123 9.38 6.14 16.14; C124 9.82 7.37 16.68; C125 9.26 7.50 17.97; H126 7.96 6.10 19.14; H127 8.83 3.37 17.29; H128 7.67 3.86 16.06; H129 7.24 3.95 17.77; H130 9.62 5.76 15.15; H131 10.43 8.11 16.19; H132 9.38 8.35 18.63; C133 8.42 9.59 15.72; H134 9.13 9.43 14.91; H135 7.68 10.33 15.40; H136 8.97 10.05 16.55; C137 5.05 5.04 15.71; O138 6.23 5.78 15.51; H139 5.30 4.03 16.07; H140 4.48 4.95 14.78; H141 4.40 5.50 16.45", "the surface after the step": "Si47 10.03 5.75 11.45; Si64 7.89 7.51 12.59; N65 8.73 6.04 12.54; H89 8.52 5.30 13.20; N100 6.96 7.56 14.05; H101 6.07 7.10 13.87; Hf106 7.01 8.08 16.07; C107 5.49 6.65 17.41; C108 4.90 6.65 16.13; C109 4.73 5.47 15.23; C110 4.46 7.97 15.87; C111 4.75 8.77 17.00; C112 5.39 7.96 17.95; H113 5.91 5.78 17.90; H114 5.65 4.90 15.13; H115 4.39 5.77 14.23; H116 3.95 4.80 15.61; H117 4.00 8.30 14.95; H118 4.53 9.82 17.10; H119 5.75 8.27 18.92; C120 8.55 7.42 17.95; C121 8.79 6.50 16.89; C122 8.59 5.02 16.92; C123 9.37 7.24 15.82; C124 9.46 8.60 16.21; C125 8.95 8.71 17.52; H126 8.12 7.17 18.90; H127 9.55 4.51 17.05; H128 8.16 4.65 15.99; H129 7.95 4.72 17.75; H130 9.65 6.82 14.87; H131 9.84 9.39 15.59; H132 8.87 9.62 18.09; C133 6.92 10.36 15.94; H134 7.85 10.82 15.61; H135 6.10 10.73 15.31; H136 6.73 10.76 16.94"}}, {"sort": "exchange of its Me with the face's N–H", "equation": "N–H* + Hf(MeCp)₂Me(OMe) → N–Hf(MeCp)₂(OMe)* + CH₄", "reacting_bonds": {"where_the_path's_search_began": "at an NH₂ bonded to one Si, with that group's own hydrogen, from a start that also touches an NH bonded to two Si", "bonds_to_form": ["H102–C133", "Hf106–N100"], "bonds_to_break": ["N100–H102", "Hf106–C133"], "pairs_that_the_search_drew_together": ["Hf106–N65"]}, "outcome": "One saddle was found on the path.", "values": [{"quantity": "barrier, from the bound molecule to the highest saddle", "eV": {"r²SCAN+rVV10": 1.06, "HSE06-D3(BJ)": 1.12, "optB88-vdW": 1.08, "rev-vdW-DF2": 1.1, "ωB97M-V": 1.14}, "agreement": "The slab's 5 methods with dispersion span 0.08 eV, or 8% of r²SCAN+rVV10's value."}, {"quantity": "energy of the highest saddle, from the reactants apart", "eV": {"r²SCAN+rVV10": 0.02, "HSE06-D3(BJ)": -0.08, "optB88-vdW": -0.15, "rev-vdW-DF2": 0.18, "ωB97M-V": -0.03}, "agreement": "The slab's 5 methods with dispersion disagree on the sign, and span 0.33 eV."}, {"quantity": "reaction energy with all the products on the surface, from the reactants apart", "eV": {"r²SCAN+rVV10": -2.12, "HSE06-D3(BJ)": -2.32, "optB88-vdW": -2.37, "rev-vdW-DF2": -1.97, "ωB97M-V": -2.29}, "agreement": "The slab's 5 methods with dispersion agree on the sign, and span 0.40 eV, or 19% of r²SCAN+rVV10's value."}, {"quantity": "reaction energy with the by-product in the gas, from the reactants apart", "eV": {"r²SCAN+rVV10": -1.95, "HSE06-D3(BJ)": -2.14, "optB88-vdW": -2.14, "rev-vdW-DF2": -1.82, "ωB97M-V": -2.1}, "agreement": "The slab's 5 methods with dispersion agree on the sign, and span 0.32 eV, or 16% of r²SCAN+rVV10's value."}, {"quantity": "desorption energy of the by-product, which includes the surface's relaxation afterwards, with no barrier searched for", "eV": {"r²SCAN+rVV10": 0.17, "HSE06-D3(BJ)": 0.18, "optB88-vdW": 0.22, "rev-vdW-DF2": 0.15, "ωB97M-V": 0.19}, "agreement": "The slab's 5 methods with dispersion agree on the sign, and span 0.07 eV, or 41% of r²SCAN+rVV10's value."}], "states": [{"state": "the saddle", "is": "a saddle", "energy_eV": 0.02, "lengths_Å": {"H102–C133": 1.43, "Hf106–N100": 2.32, "N100–H102": 1.28, "Hf106–C133": 2.67, "Hf106–N65": 4.66}, "angles_deg": {"N100–H102–C133": 176, "Hf106–C133–H102": 53, "H102–N100–Hf106": 65, "C133–Hf106–N100": 65}, "imaginary_wavenumber_per_cm": 1189, "bonded_neighbours_Å": {"N65": "H89 1.01, Si64 1.70, Si47 1.71", "N100": "H101 1.02, H102 1.28, Si64 1.74, Hf106 2.32", "H102": "N100 1.28, Hf106 2.13", "Hf106": "O138 2.03, H102 2.13, N100 2.32, 11 C at 2.48 to 2.67", "C133": "H136 1.09, H134 1.10, H135 1.10, Hf106 2.67"}, "bader_charges_e": {"N65": -2.04, "N100": -1.69, "H102": 0.36, "Hf106": 2.34, "C133": -0.39}, "gap_eV": {"r²SCAN+rVV10": 3.32, "HSE06-D3(BJ)": 4.3}, "dipole_e_Å": 0.59}, {"state": "the path's end", "is": "a minimum", "energy_eV": -2.12, "lengths_Å": {"H102–C133": 1.09, "Hf106–N100": 2.09, "N100–H102": 4.48, "Hf106–C133": 5.16, "Hf106–N65": 4.48}, "bonded_neighbours_Å": {"N65": "H89 1.01, Si64 1.70, Si47 1.71", "N100": "H101 1.02, Si64 1.72, Hf106 2.09", "H102": "C133 1.09", "Hf106": "O138 1.97, N100 2.09, 10 C at 2.50 to 2.59", "C133": "H135 1.09, H136 1.09, H102 1.09, H134 1.09"}, "bader_charges_e": {"N65": -2.04, "N100": -1.76, "H102": 0.0, "Hf106": 2.35, "C133": -0.01}, "gap_eV": {"r²SCAN+rVV10": 3.43, "HSE06-D3(BJ)": 4.34}, "dipole_e_Å": 0.63}, {"state": "the surface after the step", "is": "a minimum", "lengths_Å": {"Hf106–N100": 2.08, "Hf106–N65": 4.41}, "bonded_neighbours_Å": {"N65": "H89 1.01, Si64 1.70, Si47 1.70", "N100": "H101 1.02, Si64 1.72, Hf106 2.08", "Hf106": "O138 1.97, N100 2.08, 10 C at 2.51 to 2.58"}, "bader_charges_e": {"N65": -2.04, "N100": -1.76, "Hf106": 2.35}, "gap_eV": {"r²SCAN+rVV10": 3.49, "HSE06-D3(BJ)": 4.32}, "band_edges_from_the_vacuum_eV": {"r²SCAN+rVV10": {"highest_filled": -4.3, "lowest_empty": -0.81}, "HSE06-D3(BJ)": {"highest_filled": -4.9, "lowest_empty": -0.58}}, "dipole_e_Å": 0.64}]}], "rates": {"about": "Rates are by transition-state theory, from each named method's energies on r²SCAN+rVV10's structures, with a value for each temperature. The spread is the range of the methods' logarithms. rev-vdW-DF2 and optB88-vdW are close kin, so their agreement shows little. Gases are ideal, with their translation, rigid rotation, symmetry number and spin. Calculated vibrations are r²SCAN+rVV10's harmonic ones, of the whole molecule and of the surface's light atoms that it engages. A small imaginary one counts as real, and any under 50 cm⁻¹ is raised to that. Estimated vibrations come from a rule of ours, which turns a gas's rigid motions into soft vibrations and is fitted to calculated ones, so their prefactors are only typical ones. On 919 calculated states, most of them outside that fit, it misses the free energy's thermal part by 12% on average (about 13-fold in a rate at 280 °C), and by far more with bulky ligands, so it's shifted to match a like calculated state where there is one. Every site is taken to cover 0.2 nm², to match the calculated one, to ignore its neighbours and to trap each molecule that strikes it while it's empty. Desorption follows from that by detailed balance. “At once” marks a constant over kT/h, about 10¹³ s⁻¹, where this theory fails and no spread is given. A reaction's rate is how fast an unreacted site is converted for good, if that were its only reaction. A product can fall back until its by-product leaves, or until a further step uses it up, which is assumed to take a second. Only the time that a site spends unreacted is counted, so a rate can exceed that step's. The rate includes the wait for a molecule, so it can't exceed the collisions, and methods that all reach that limit may still differ on the barrier. Tunnelling, other conformers and a weakly bound molecule's free gliding are left out, so the spread isn't the whole error. These are single steps on an ideal face, and not rates of growth.", "celsius": [150, 250, 350, 450], "gas_pressure_Pa": 10, "log10_collisions_with_a_site_per_second": [4.1, 4.1, 4.0, 4.0], "the_whole_molecule": {"vibrations": "calculated", "entropy_of_adsorption_J_per_mol_K_at_250_C_and_1_bar": -227, "desorption": {"log10_prefactor_per_second_at_250_C": 19.7, "arrhenius_activation_energy_eV_at_250_C": {"r²SCAN+rVV10": 0.93, "rev-vdW-DF2": 0.81, "optB88-vdW": 1.13, "HSE06-D3(BJ)": 1.09, "ωB97M-V": 1.06}, "log10_rate_constant_per_second": {"r²SCAN+rVV10": [8.5, 10.7, 12.1, 13.1], "rev-vdW-DF2": [10.1, 11.9, "at once", "at once"], "optB88-vdW": [6.3, 8.8, 10.6, 11.8], "HSE06-D3(BJ)": [6.7, 9.2, 10.9, 12.0], "ωB97M-V": [7.0, 9.5, 11.1, 12.2], "spread": [3.8, 3.1, null, null]}}, "log10_share_of_sites_taken_if_it_did_not_react": {"r²SCAN+rVV10": [-4.4, -6.6, -8.1, -9.1], "rev-vdW-DF2": [-5.9, -7.9, -9.1, -10.0], "optB88-vdW": [-2.1, -4.8, -6.5, -7.8], "HSE06-D3(BJ)": [-2.6, -5.1, -6.8, -8.0], "ωB97M-V": [-2.9, -5.4, -7.1, -8.2], "spread": [3.8, 3.1, 2.6, 2.2]}}, "reactions": [{"equation": "N–H* + Hf(MeCp)₂Me(OMe) → N–Hf(MeCp)₂Me* + MeOH", "vibrations": "calculated", "over_its_transition_state_from_the_bound_molecule": {"log10_prefactor_per_second_at_250_C": 10.8, "arrhenius_activation_energy_eV_at_250_C": {"r²SCAN+rVV10": 0.9, "rev-vdW-DF2": 0.93, "optB88-vdW": 0.94, "HSE06-D3(BJ)": 0.89, "ωB97M-V": 0.93}, "log10_rate_constant_per_second": {"r²SCAN+rVV10": [0.1, 2.1, 3.5, 4.5], "rev-vdW-DF2": [-0.3, 1.8, 3.3, 4.3], "optB88-vdW": [-0.4, 1.7, 3.2, 4.2], "HSE06-D3(BJ)": [0.2, 2.2, 3.6, 4.6], "ωB97M-V": [-0.3, 1.8, 3.3, 4.3], "spread": [0.6, 0.5, 0.4, 0.4]}}, "log10_reverse_rate_constant_per_second": {"r²SCAN+rVV10": [10.0, 10.5, 10.9, 11.2], "rev-vdW-DF2": [10.0, 10.6, 11.0, 11.3], "optB88-vdW": [9.7, 10.3, 10.7, 11.1], "HSE06-D3(BJ)": [8.7, 9.5, 10.0, 10.5], "ωB97M-V": [8.8, 9.6, 10.2, 10.6], "spread": [1.3, 1.1, 1.0, 0.8]}, "desorption_of_its_by_product": "at once", "log10_chance_that_a_colliding_molecule_reacts_before_it_leaves": {"r²SCAN+rVV10": [-8.5, -8.6, -8.6, -8.6], "rev-vdW-DF2": [-10.3, -10.1, -9.9, -9.7], "optB88-vdW": [-6.7, -7.1, -7.4, -7.6], "HSE06-D3(BJ)": [-6.5, -7.0, -7.3, -7.5], "ωB97M-V": [-7.3, -7.6, -7.8, -8.0], "spread": [3.8, 3.1, 2.6, 2.2]}, "log10_rate_per_site_per_second_if_it_were_the_only_reaction": {"r²SCAN+rVV10": [-4.4, -4.5, -4.6, -4.6], "rev-vdW-DF2": [-6.2, -6.0, -5.9, -5.7], "optB88-vdW": [-2.6, -3.0, -3.4, -3.6], "HSE06-D3(BJ)": [-2.4, -2.9, -3.3, -3.5], "ωB97M-V": [-3.2, -3.6, -3.8, -4.0], "spread": [3.8, 3.1, 2.6, 2.2]}}, {"equation": "N–H* + Hf(MeCp)₂Me(OMe) → N–Hf(MeCp)₂(OMe)* + CH₄", "vibrations": "calculated and estimated", "over_its_transition_state_from_the_bound_molecule": {"log10_prefactor_per_second_at_250_C": 11.1, "log10_rate_constant_per_second": {"r²SCAN+rVV10": [-0.4, 1.8, 3.3, 4.4], "rev-vdW-DF2": [-0.8, 1.4, 3.0, 4.1], "optB88-vdW": [-0.7, 1.6, 3.1, 4.2], "HSE06-D3(BJ)": [-1.1, 1.2, 2.8, 4.0], "ωB97M-V": [-1.3, 1.0, 2.7, 3.8], "spread": [0.9, 0.8, 0.6, 0.6]}}, "log10_rate_per_site_per_second_if_it_were_the_only_reaction": {"r²SCAN+rVV10": [-4.9, -4.8, -4.8, -4.8], "rev-vdW-DF2": [-6.8, -6.4, -6.1, -5.9], "optB88-vdW": [-2.8, -3.2, -3.4, -3.6], "HSE06-D3(BJ)": [-3.7, -3.9, -4.0, -4.1], "ωB97M-V": [-4.3, -4.3, -4.4, -4.4], "spread": [4.0, 3.2, 2.7, 2.3]}}]}, "run_times": ["placing of the adsorbate's starts, by geometry alone: 7 s on 4 vCPUs (AMD EPYC).", "relaxations with a learned potential, and not DFT, 2 runs (141 atoms): 2 to 71 s each on one shared H100.", "anneals by molecular dynamics, and relaxations with a learned potential, and not DFT, 3 runs (135 to 141 atoms): 38 to 78 s each on one shared H100.", "search for poses with the learned potential PET-MAD-S 1.6.0 and D3 (141 atoms): 1,907 s on 16 vCPUs (Intel Xeon).", "r²SCAN+rVV10 relaxation, with the learned potential PET-MAD choosing the steps, 16 runs (105 to 141 atoms): 32 to 137 s each on 16 vCPUs (AMD EPYC).", "r²SCAN+rVV10 single point, with a search for lower electronic states, 17 runs (105 to 141 atoms): 38 to 237 s each on 16 vCPUs (AMD EPYC, Intel Xeon).", "r²SCAN+rVV10 relaxation of a molecule in the DFT code, with the learned potential PET-MAD choosing the steps (36 atoms): 74 s on 16 vCPUs (AMD EPYC).", "r²SCAN+rVV10 single point of a molecule in the DFT code, with a search for lower electronic states (36 atoms): 57 s on 16 vCPUs (AMD EPYC).", "search for the step's paths with the learned potential PET-MAD and D3(BJ), 2 runs (141 atoms): 5,010 to 5,637 s each on 16 vCPUs (AMD EPYC).", "first guesses at the step's saddles with the learned potential PET-MAD and D3(BJ), 2 runs (141 atoms): 474 to 590 s each on 16 vCPUs (AMD EPYC).", "searches for saddles and their ends with a learned potential, and not DFT, 6 runs (141 atoms): 39 to 285 s each on one shared H100.", "turning groups about their bonds, with no energies, 2 runs: 2 to 3 s each on 4 vCPUs (AMD EPYC).", "checks of the proposed structures with the learned potential PET-MAD and D3(BJ), 2 runs (141 atoms): 1,289 to 1,497 s each on 8 vCPUs (AMD EPYC, Intel Xeon).", "r²SCAN+rVV10 search for saddles and their ends in the DFT code, with the learned potential PET-MAD choosing the steps, 2 runs (141 atoms): 1,163 to 1,577 s each on 16 vCPUs (AMD EPYC).", "r²SCAN+rVV10 relaxation of a molecule in the DFT code, with the learned potential PET-MAD choosing the steps, 2 runs (5 to 6 atoms): 13 to 21 s each on 8 vCPUs (AMD EPYC).", "r²SCAN+rVV10 single point of a molecule in the DFT code, with a search for lower electronic states, 2 runs (5 to 6 atoms): 16 to 19 s each on 8 vCPUs (AMD EPYC).", "rev-vdW-DF2 single point of a molecule in the DFT code, with a search for lower electronic states (36 atoms): 27 s on 16 vCPUs (AMD EPYC).", "optB88-vdW single point of a molecule in the DFT code, with a search for lower electronic states (36 atoms): 40 s on 16 vCPUs (Intel Xeon).", "HSE06-D3(BJ) single point of a molecule in the DFT code, with a search for lower electronic states (36 atoms): 16 s on one H200.", "ωB97M-V single point of a molecule in the DFT code, with a search for lower electronic states (36 atoms): 22 s on one H200.", "rev-vdW-DF2 single point of a molecule in the DFT code, with a search for lower electronic states, 2 runs (5 to 6 atoms): 12 to 17 s each on 8 vCPUs (AMD EPYC).", "optB88-vdW single point of a molecule in the DFT code, with a search for lower electronic states, 2 runs (5 to 6 atoms): 11 to 13 s each on 8 vCPUs (AMD EPYC).", "HSE06-D3(BJ) single point of a molecule in the DFT code, with a search for lower electronic states, 2 runs (5 to 6 atoms): 13 to 14 s each on 8 vCPUs (AMD EPYC).", "ωB97M-V single point of a molecule in the DFT code, with a search for lower electronic states, 2 runs (5 to 6 atoms): 30 to 41 s each on 8 vCPUs (AMD EPYC).", "rev-vdW-DF2 single point, with a search for lower electronic states, 2 runs (105 to 141 atoms): 30 to 58 s each on 16 vCPUs (AMD EPYC).", "optB88-vdW single point, with a search for lower electronic states, 2 runs (105 to 141 atoms): 34 to 48 s each on 16 vCPUs (AMD EPYC).", "HSE06-D3(BJ) single point, with a search for lower electronic states, 2 runs (105 to 141 atoms): 13 to 18 s each on one H200.", "ωB97M-V single point, with a search for lower electronic states, 2 runs (105 to 141 atoms): 25 to 47 s each on one H200.", "rev-vdW-DF2 single points on 4 structures in the DFT code, with a search for lower electronic states, 2 runs (141 atoms): 164 to 166 s each on 16 vCPUs (AMD EPYC).", "optB88-vdW single points on 4 structures in the DFT code, with a search for lower electronic states, 2 runs (141 atoms): 147 to 173 s each on 16 vCPUs (AMD EPYC).", "HSE06-D3(BJ) single points on 4 structures in the DFT code, with a search for lower electronic states, 2 runs (141 atoms): 53 s each on one H200.", "ωB97M-V single points on 4 structures in the DFT code, with a search for lower electronic states, 2 runs (141 atoms): 95 to 138 s each on one H200.", "r²SCAN+rVV10 force constants by finite differences in the DFT code, 20 runs (36 to 141 atoms): 83 to 1,591 s each on 16 vCPUs (AMD EPYC, Intel Xeon).", "r²SCAN+rVV10 force constants by finite differences in the DFT code (6 atoms): 135 s on 8 vCPUs (AMD EPYC)."]}